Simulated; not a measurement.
{"step": "HCHO* → CH2* + O*", "face": "ZrSi₂(021)", "about": "Part of a network of reactions for the thermal atomic layer deposition of ZrSi2 on itself. The slab was cut from the crystal at rev-vdW-DF2's lattice (a = 3.698, b = 14.789, c = 3.674 Å), and is 8.9 Å thick, with its lowest 56% of atoms held and Si outermost. In rev-vdW-DF2 it had the lowest surface energy, by only 2.8%, of 36 endings of 9 low-index faces that aren't polar, each in its smallest cell, at chemical potentials midway between those of the film's equilibria with its two neighbouring solids. In rev-vdW-DF2's tests of this slab with Cl, CO and an adatom, a finer k-mesh than the energies' moved an energy of adsorption by up to 0.02 eV (1.3%), a wider cell (where the site was the same) by 0.03 eV (2.3%), and more held layers by 0.10 eV (7.1%), where the percentages are of those energies' mean size. By rev-vdW-DF2's static energies this ending would take up more Si even at the film's Si-poor limit, so a lone fragment here binds to a face that would probably be partly covered.", "method": "Plane-wave PAW DFT in our DFT code. rev-vdW-DF2 made the structures and vibrations, from starts that learned potentials proposed, and r²SCAN+rVV10, optB88-vdW and RPBE are single points on those structures. optB88-vdW is close kin to rev-vdW-DF2, so their agreement shows little, and RPBE has no dispersion, so it binds large fragments too weakly. A star marks what is adsorbed. Each fragment is alone in its cell on a clean face, where a film that grows is crowded and rough. Energies are electronic, with no zero-point energy unless they say so. The slab is Zr18Si36, with its lowest 30 atoms held, in a cell of 0.92 nm² by 25 Å, with a dipole correction. Its k-mesh is 2×2 shifted for structures and 3×3 for energies, which are extrapolated from a Gaussian smearing of 0.2 eV. Each energy had a search for lower electronic states. rev-vdW-DF2's also tested for a magnet, and the other methods have spin only where it found one. Wavenumbers are with the slab held still, so by the reduced mass the stretch of a bond to one of its atoms is too low, by up to about half where that atom is much the lighter. Reactants and products are each at their lowest found, and apart, from runs that aren't among those timed here. Free molecules and solids were relaxed in rev-vdW-DF2 too, in cells and meshes of their own, and each method has one cutoff for them and the slab. Atoms count as bonded within 1.22 times the sum of their covalent radii plus 0.1 Å, and hollows of different stacking aren't told apart.", "search": "The learned potential PET-MAD began 18 scans and 40 guesses with the bonds half made, and refined the lowest, which it also tried at 24 other places. Another learned potential climbed from 32 copies of the lowest tops. DFT tried 2 of the lowest paths, and a lower one may exist. Moves between sites and conformers are taken to be faster than the step. One calculator jumped between all these structures, which is the likely cause of any warning on its trajectory's energy.", "known_errors": ["Against 15 barriers of small molecules on Ru, Rh, Ir and NiAl, derived from measurements (three are those of functionals that match molecular beams, one of them RPBE), the mean absolute error was 0.41 eV (46% of the mean size) in rev-vdW-DF2, 0.50 (55%) in r²SCAN+rVV10, 0.35 (39%) in optB88-vdW and 0.16 (18%) in RPBE. On average rev-vdW-DF2 put the 7 from the gas 0.56 eV (77%) too low, the 5 splittings on the surface 0.29 eV (31%) too low and the 3 recombinations 0.28 eV (22%) too high. In rev-vdW-DF2, 29 differences between them of over 0.2 eV (0.87 on average) were 58% off, and 86% had the right sign. So rev-vdW-DF2 missed our pass mark (0.2 eV and 25%, with differences under 50% off and 85% right in sign). RPBE met it. Trends between faces are barely tested. No measured case had a halogen, a precursor or a large ligand, or was on Mo or a silicide.", "A random 162 steps were searched again on PET-MAD alone, about three times as hard and from another seed. In rev-vdW-DF2 its top was over 0.1 eV lower (about 14% of a typical barrier) in 24, and that much higher in 11. Only 10 of the lower ones were converged saddles that lead to the products, and those were at most 0.5 eV lower.", "As a test of the program alone, VASP made r²SCAN+rVV10 single points on the same structures for 1099 steps of smaller fragments without spin. Its barriers differed from our DFT code's by a mean 0.004 eV (0.6% of their mean size), and by at most 0.03."], "outcome": "The top is a saddle that was converged on DFT's forces, with a negative curvature along its mode. DFT relaxations from its two sides gave the structures before and after it. Those could stop at 0.05 eV/Å, so either may be a shelf and no true minimum.", "top_above_the_reactants_eV": {"rev-vdW-DF2": 0.63, "r²SCAN+rVV10": 0.71, "optB88-vdW": 0.63, "RPBE": 0.84, "range": "0.21 eV, 30% of their mean size (0.08 eV without RPBE)"}, "top_above_the_free_molecule_eV": {"rev-vdW-DF2": -1.27, "r²SCAN+rVV10": -1.34, "optB88-vdW": -1.29, "RPBE": -0.4, "range": "0.94 eV, 87% of their mean size (0.07 eV without RPBE)", "signs": "agree"}, "reaction_energy_eV": {"rev-vdW-DF2": -1.44, "r²SCAN+rVV10": -1.53, "optB88-vdW": -1.5, "RPBE": -1.29, "range": "0.24 eV, 17% of their mean size (0.09 eV without RPBE)", "signs": "agree"}, "rates": {"about": "By transition-state theory, at kT/h over the highest in free energy of the top and the two sides, with no tunnelling, diffusion or count of equivalent paths. Where two fragments meet, a constant is per site, and is to be multiplied by both coverages. The adsorbate's atoms vibrate harmonically on a rigid slab, with imaginary modes and those under 50 cm⁻¹ raised to that, which understates the entropy of what is loosely bound.", "°C": [200, 300, 400], "forward": {"rev-vdW-DF2_zero_point_change_to_the_top_eV": -0.07, "rev-vdW-DF2_prefactor_over_the_top_at_300_°C_per_s": "5.3e+12", "log10_rate_constant_per_s": {"rev-vdW-DF2": [6.7, 7.8, 8.6], "r²SCAN+rVV10": [5.8, 7.1, 8.0], "optB88-vdW": [6.7, 7.8, 8.6], "RPBE": [4.4, 5.9, 7.0], "range": [2.3, 1.9, 1.6], "range_without_RPBE": [0.9, 0.7, 0.6]}}, "backward": {"rev-vdW-DF2_zero_point_change_to_the_top_eV": 0.01, "rev-vdW-DF2_prefactor_over_the_top_at_300_°C_per_s": "7.3e+12", "log10_rate_constant_per_s": {"rev-vdW-DF2": [-9.3, -5.4, -2.7], "r²SCAN+rVV10": [-11.1, -6.9, -4.0], "optB88-vdW": [-10.0, -6.0, -3.1], "RPBE": [-10.0, -6.0, -3.1], "range": [1.8, 1.5, 1.3], "range_without_RPBE": [1.8, 1.5, 1.3]}}, "from_the_gas": {"about": "Of an ideal gas that is trapped at every collision, and then either leaves or takes this step, on 15 sites a nm².", "collisions_per_site_and_s_at_10_Pa": [15000.0, 13000.0, 12000.0], "log10_chance_per_collision": {"rev-vdW-DF2": [0.0, 0.0, 0.0], "r²SCAN+rVV10": [0.0, 0.0, 0.0], "optB88-vdW": [0.0, 0.0, 0.0], "RPBE": [-0.5, -1.0, -1.4], "range": [0.5, 1.0, 1.4], "range_without_RPBE": [0.0, 0.0, 0.0]}}}, "in_rev-vdW-DF2": {"apart": {"HCHO*": "C to 1 Si; O to 1 Zr", "CH2*": "C to 1 Si and 1 Zr", "O*": "O to 1 Si and 2 Zr"}, "along_the_path": {"before": {"eV_against_the_top_on_the_structures_mesh": -0.04, "parting_C1–O4_Å": 1.49, "bonded": "C to 1 Si and 1 Zr; O to 1 Si and 2 Zr"}, "top": {"eV_against_the_top_on_the_structures_mesh": 0.0, "parting_C1–O4_Å": 1.66, "bonded": "C to 1 Si and 1 Zr; O to 1 Si and 2 Zr"}, "after": {"eV_against_the_top_on_the_structures_mesh": -2.01, "parting_C1–O4_Å": 2.89, "bonded": "C to 1 Si and 1 Zr; O to 1 Si and 2 Zr"}}, "at_the_top": {"bonds_to_the_slab_Å": {"C1–Si(s)": [2.04], "C1–Zr(s)": [2.51], "O4–Si(s)": [1.89], "O4–Zr(s)": [2.24, 2.41]}, "own_bonds_Å": {"C1–H2": 1.1, "C1–H3": 1.1, "C1–O4": 1.66}, "bader_charge_e": -1.47, "bader_charges_e": {"C1": -0.41, "H2": 0.1, "H3": 0.07, "O4": -1.22}, "work_function_eV": {"clean": 4.95, "with_it": 4.47}, "d_band_centre_of_the_bonded_atoms_when_clean_eV": 1.31, "largest_move_of_a_slab_atom_Å": 0.23, "wavenumbers_cm-1": "444i 191 229 288 356 463 595 1028 1101 1308 2973 3054", "structure_Å": "C1 0.00 0.00 0.89; H2 0.86 0.34 1.48; H3 -0.81 -0.37 1.53; O4 -0.52 1.48 0.36; Zr(s) -1.39 0.12 -1.20; Si(s) 0.87 -1.28 -0.44; Zr(s) 0.66 3.05 -1.05; Si(s) -2.03 2.60 0.17"}}, "notes": ["No barrier was sought between the gas and its adsorbed state."], "run_times": ["a search for a fragment's poses with the learned potential PET-MAD (58 atoms): 93 s on 16 vCPUs (Intel Xeon).", "a search for a step's saddles with the learned potential PET-MAD (58 atoms): 327 s on 16 vCPUs (AMD EPYC).", "rev-vdW-DF2 search for a saddle and its ends in our DFT code, with the learned potential PET-MAD choosing the steps (58 atoms): 538 s on 16 vCPUs (Intel Xeon).", "rev-vdW-DF2 relaxation of a slab in our DFT code (54 atoms): 18 s on 16 vCPUs (AMD EPYC).", "rev-vdW-DF2 single point on a slab in our DFT code, with a search for lower electronic states, 3 runs (54 to 58 atoms): 11 to 165 s each on 16 vCPUs (AMD EPYC, Intel Xeon).", "r²SCAN+rVV10 single point on a slab in our DFT code, with a search for lower electronic states, 2 runs (54 to 58 atoms): 105 to 135 s each on 16 vCPUs (Intel Xeon).", "optB88-vdW single point on a slab in our DFT code, with a search for lower electronic states, 2 runs (54 to 58 atoms): 37 to 50 s each on 16 vCPUs (AMD EPYC, Intel Xeon).", "RPBE single point on a slab in our DFT code, with a search for lower electronic states, 2 runs (54 to 58 atoms): 16 to 36 s each on 16 vCPUs (AMD EPYC).", "searches for saddles and their ends with a learned potential, and not DFT (58 atoms): 17 s on one shared H100.", "rev-vdW-DF2 force constants of an adsorbate by finite differences in our DFT code (58 atoms): 537 s on 16 vCPUs (Intel Xeon)."]}